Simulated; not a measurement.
{"material": "Ba₀.₅Ca₀.₅Hf₀.₂₅Ti₀.₇₅O₃/LaScO₃ on K₀.₅Na₀.₅TaO₃(001)", "family": "junctions of perovskite oxides", "design": {"substrate": "K0.5Na0.5TaO3", "face": "001", "first": "Ba0.5Ca0.5Hf0.25Ti0.75O3", "second": "LaScO3"}, "junction": "Ba₀.₅Ca₀.₅Hf₀.₂₅Ti₀.₇₅O₃/LaScO₃ on K₀.₅Na₀.₅TaO₃(001)", "structure": "perovskite", "substrate": "K₀.₅Na₀.₅TaO₃", "face": "(001)", "method": {"program": "dft", "version": "0.2.0 for most permittivities and relaxations of superlattices", "settings": "PAW at 520 eV. Each layer is relaxed in r²SCAN as a strained bulk crystal. Its band edges are those of a dielectric-dependent hybrid, which is PBE0 with its share of exact exchange set once to the inverse of the layer's electronic permittivity in r²SCAN. r²SCAN adds the shifts from a finer k-mesh and from spin–orbit coupling. The potentials at the atoms of an r²SCAN superlattice line up the two layers, whose middles are held while the interfaces relax, and the barriers are the mean of its two interfaces'."}, "check_against_measurements": {"summary": "The barrier for holes was compared with five measured junctions (Schafranek et al., 2011; Treske et al., 2015; Baniecki et al., 2017; Kim et al., 2019; Hoffmann et al., 2026), which are too few for a verdict. Two of the five are photoemission values that their authors think 0.3 and 0.4 eV too small, and two more junctions were left out since laboratories disagree. Its mean error was 0.58 eV in a value, more than the measured values' mean size of 0.34 eV, and 0.43 eV in a change between two junctions, which beats predicting no change (0.73 eV) only through one of the five. Two barriers calculated as 1.1 eV were measured as 0.16 and 0.30 eV, and one calculated as −0.54 eV as 0.15 eV. HSE06, which hadn't been chosen beforehand, did better on the same five, with 0.37 eV in a value and 0.16 eV in a change. The barrier for electrons did worse than predicting no change, with a mean error of 1.2 eV on six junctions, whose values were derived from valence offsets and gaps, or from tunnelling fits that their authors call underestimates (Kim et al., 2017 and 2019; Cho et al., 2021). Alloys and the gaps are unchecked.", "properties": {"barrier for holes": {"bar": "missed, with too few cases, an error in a change of 0.43 eV, against a bar of 0.35 and 0.73 for predicting no change, and an error in a value of 0.58 eV, against a bar of 0.17", "least_change_taken_as_resolved": "0.75 eV"}}, "failed": {"barrier for electrons": "an error in a change of 0.83 eV, against a bar of 0.13 and 0.27 for predicting no change"}}, "warnings": "An alloy is one small ordered cell, the interfaces are undoped, and the atoms don't vibrate. Whether a layer could be grown, or would relax its strain, separate or take another structure, is untested. Each bulk layer keeps a centre of inversion, so a ferroelectric is calculated unpolarised. The superlattice's free planes can polarise. In five junctions with a titanate, barring their moves in the plane changed the r²SCAN line-up by up to 0.05 eV. Relaxed in the DFT code's r²SCAN, eleven alloys' lattice constants lay from 0.1% below to 0.8% above the interpolated ones, so an alloy's strains can be out by that much. Two B cations in equal amounts are in rock-salt order, whose gap may be far from a random alloy's. The layers share an AO plane at one interface and a BO₂ plane at the other, and the barriers are the mean of the two. Those planes leave no charge even where the cations' valences differ, so any electron gas is left out.", "definitions": "The barrier for electrons is the second layer's conduction edge less the first's, and that for holes is the first's valence edge less the second's. Of the four methods, the last is the result, and the only one that the check against measurements speaks of. The substrate only sets the lattice in the plane. Strain is positive under tension, against a lattice that in an alloy is interpolated linearly between calculated ones.", "barriers_from_the_first_layer_into_the_second_eV": {"r²SCAN": {"electrons": 2.321, "holes": -0.233}, "HSE06": {"electrons": 2.547, "holes": -0.218}, "dielectric-dependent hybrid": {"electrons": 2.616, "holes": -0.046}, "that hybrid with spin–orbit coupling": {"electrons": 2.624, "holes": -0.03}}, "calculated_alignment": "between straddling and staggered, as one barrier is under 0.1 eV", "layers": [{"material": "Ba₀.₅Ca₀.₅Hf₀.₂₅Ti₀.₇₅O₃", "is_an_ordered_model_of_an_alloy": true, "strains_along_the_cell_vectors_in_the_plane_percent": [-0.36, -0.36], "principal_strains_in_the_plane_percent": [-0.36, -0.36], "strain_along_the_growth_percent": 1.02, "mean_bonds_A": {"Hf–O": 2.062, "Ti–O": 1.973}, "mean_B_O_B_angles_degrees": {"in the plane": 166.8, "across the plane": 165.1}, "electronic_permittivity_r2scan": 5.36, "share_of_exact_exchange": 0.186, "orbitals_of_the_edges_r2scan": {"valence": {"O 2p": 0.968, "Ba 5p": 0.025}, "conduction": {"O 2p": 0.009, "Ti 3d": 0.986}}, "gap_eV": {"r²SCAN": 2.41, "HSE06": 3.495, "dielectric-dependent hybrid": 3.641, "that hybrid with spin–orbit coupling": 3.618}, "structure_before_relaxing_A": {"symbols": ["O", "O", "O", "O", "O", "O", "O", "O", "O", "O", "O", "O", "Hf", "Ti", "Ti", "Ti", "Ba", "Ca", "Ba", "Ca"], "cell": [[5.567, 0.0, 0.0], [0.0, 5.567, 0.0], [0.0, 0.0, 7.918019]], "positions": [[1.252575, 1.530925, -0.197956], [4.036075, 1.252575, 0.197956], [1.530925, 4.314425, -0.197956], [4.314425, 4.036075, 0.197956], [0.278343, 0.0, 1.979505], [2.505157, 2.7835, 1.979505], [1.252575, 1.530925, 4.156965], [4.036075, 1.252575, 3.761054], [1.530925, 4.314425, 4.156965], [4.314425, 4.036075, 3.761054], [-0.278343, 0.0, 5.938514], [3.061843, 2.7835, 5.938514], [0.0, 0.0, 0.0], [2.7835, 2.7835, 0.0], [0.0, 0.0, 3.959009], [2.7835, 2.7835, 3.959009], [2.7835, 0.0, 1.979505], [0.0, 2.7835, 1.979505], [2.7835, 0.0, 5.938514], [0.0, 2.7835, 5.938514]]}, "structure_after_relaxing_A": {"symbols": ["O", "O", "O", "O", "O", "O", "O", "O", "O", "O", "O", "O", "Hf", "Ti", "Ti", "Ti", "Ba", "Ca", "Ba", "Ca"], "cell": [[5.567, 0.0, 0.0], [0.0, 5.567, 0.0], [-0.00633, 0.007536, 7.981928]], "positions": [[1.202545, 1.660623, 7.711828], [3.960783, 1.26495, -0.012267], [1.599887, 4.309586, 7.994196], [4.358125, 3.913913, 0.2701], [0.10907, 0.248466, 2.059111], [2.561465, 2.663488, 2.021212], [1.312099, 1.472522, 4.203625], [4.178695, 1.401602, 4.008028], [1.381976, 4.172934, 3.9739], [4.248572, 4.102014, 3.778304], [5.4516, -0.24093, 5.922817], [2.999205, 2.911048, 5.960717], [-0.0, -0.0, 0.0], [2.7835, 2.7835, 0.0], [-0.003165, 0.003768, 3.990964], [2.780335, 2.787268, 3.990964], [2.813014, -0.026049, 2.04435], [0.071439, 2.733373, 2.106477], [2.747656, 0.033585, 5.937579], [-0.077769, 2.841163, 5.875451]]}}, {"material": "LaScO₃", "is_an_ordered_model_of_an_alloy": false, "strains_along_the_cell_vectors_in_the_plane_percent": [-2.9, -2.9], "principal_strains_in_the_plane_percent": [-2.9, -2.9], "strain_along_the_growth_percent": 2.51, "mean_bonds_A": {"Sc–O": 2.08}, "mean_B_O_B_angles_degrees": {"in the plane": 147.7, "across the plane": 151.8}, "electronic_permittivity_r2scan": 4.66, "share_of_exact_exchange": 0.215, "orbitals_of_the_edges_r2scan": {"valence": {"O 2p": 0.958, "Sc 3p": 0.005, "La 5p": 0.011, "La 5d": 0.019, "La 4f": 0.006}, "conduction": {"O 2p": 0.029, "Sc 3d": 0.633, "La 5d": 0.12, "La 4f": 0.216}}, "gap_eV": {"r²SCAN": 4.498, "HSE06": 5.824, "dielectric-dependent hybrid": 6.212, "that hybrid with spin–orbit coupling": 6.212}, "structure_before_relaxing_A": {"symbols": ["O", "O", "O", "O", "O", "O", "O", "O", "O", "O", "O", "O", "Sc", "Sc", "Sc", "Sc", "La", "La", "La", "La"], "cell": [[5.567, 0.0, 0.0], [0.0, 5.567, 0.0], [0.0, 0.0, 8.25119]], "positions": [[1.252575, 1.530925, -0.206297], [4.036075, 1.252575, 0.206297], [1.530925, 4.314425, -0.206297], [4.314425, 4.036075, 0.206297], [0.278326, 0.0, 2.062798], [2.505174, 2.7835, 2.062798], [1.252575, 1.530925, 4.331892], [4.036075, 1.252575, 3.919298], [1.530925, 4.314425, 4.331892], [4.314425, 4.036075, 3.919298], [-0.278326, 0.0, 6.188393], [3.061826, 2.7835, 6.188393], [0.0, 0.0, 0.0], [2.7835, 2.7835, 0.0], [0.0, 0.0, 4.125595], [2.7835, 2.7835, 4.125595], [2.7835, 0.0, 2.062798], [0.0, 2.7835, 2.062798], [2.7835, 0.0, 6.188393], [0.0, 2.7835, 6.188393]]}, "structure_after_relaxing_A": {"symbols": ["O", "O", "O", "O", "O", "O", "O", "O", "O", "O", "O", "O", "Sc", "Sc", "Sc", "Sc", "La", "La", "La", "La"], "cell": [[5.567, 0.0, 0.0], [0.0, 5.567, 0.0], [0.0, 0.0, 8.310597]], "positions": [[1.124443, 1.661438, 7.885599], [3.907943, 1.122062, 0.424998], [1.659057, 4.444938, 7.885599], [4.442557, 3.905562, 0.424998], [0.506099, 0.13057, 2.077649], [2.277401, 2.91407, 2.077649], [1.124443, 1.661438, 4.580296], [3.907943, 1.122062, 3.730301], [1.659057, 4.444938, 4.580296], [4.442557, 3.905562, 3.730301], [5.060901, -0.13057, 6.232948], [3.289599, 2.65293, 6.232948], [0.0, -0.0, 0.0], [2.7835, 2.7835, 0.0], [-0.0, -0.0, 4.155298], [2.7835, 2.7835, 4.155298], [2.846686, -0.208468, 2.077649], [-0.063186, 2.575032, 2.077649], [2.720314, 0.208468, 6.232948], [0.063186, 2.991968, 6.232948]]}}], "superlattice": {"thicknesses_A": {"Ba₀.₅Ca₀.₅Hf₀.₂₅Ti₀.₇₅O₃": 22.0, "LaScO₃": 27.0}, "atoms_held": [1, 3, 6, 8, 11, 14, 17, 20, 23, 26, 29, 31, 34, 36, 39, 42, 45, 48, 51, 53, 56, 59, 63, 66, 70, 73, 76, 79, 82, 85, 89, 92, 95, 98, 102, 105, 108, 111, 115, 118], "structure_before_relaxing_A": {"symbols": ["O", "O", "O", "O", "O", "O", "O", "O", "O", "O", "O", "O", "O", "O", "O", "O", "O", "O", "O", "O", "O", "O", "O", "O", "O", "O", "O", "O", "O", "O", "O", "O", "O", "Hf", "Hf", "Hf", "Ti", "Ti", "Ti", "Ti", "Ti", "Ti", "Ti", "Ti", "Ba", "Ba", "Ba", "Ca", "Ca", "Ca", "Ba", "Ba", "Ca", "Ca", "Ca", "O", "O", "O", "O", "O", "O", "O", "O", "O", "O", "O", "O", "O", "O", "O", "O", "O", "O", "O", "O", "O", "O", "O", "O", "O", "O", "O", "O", "O", "O", "O", "O", "O", "O", "O", "O", "O", "O", "O", "Sc", "Sc", "Sc", "Sc", "Sc", "Sc", "Sc", "Sc", "Sc", "Sc", "Sc", "Sc", "Sc", "La", "La", "La", "La", "La", "La", "La", "La", "La", "La", "La", "La", "La"], "cell": [[5.567, 0.0, 0.0], [0.0, 5.567, 0.0], [-0.017408, 0.020724, 48.959742]], "positions": [[1.191467, 1.673811, 48.689642], [1.202545, 1.660623, 7.711828], [1.196215, 1.668159, 15.693756], [3.954453, 1.272486, 7.969661], [3.948123, 1.280022, 15.951589], [1.606217, 4.30205, 0.012268], [1.599887, 4.309586, 7.994196], [1.593557, 4.317122, 15.976124], [4.351795, 3.921449, 8.252028], [4.345465, 3.928985, 16.233956], [0.10907, 0.248466, 2.059111], [0.10274, 0.256002, 10.041039], [0.09641, 0.263538, 18.022967], [2.561465, 2.663488, 2.021212], [2.555135, 2.671024, 10.00314], [2.548805, 2.67856, 17.985068], [1.312099, 1.472522, 4.203625], [1.305769, 1.480058, 12.185553], [1.299439, 1.487594, 20.167481], [4.178695, 1.401602, 4.008028], [4.172365, 1.409138, 11.989956], [4.166035, 1.416674, 19.971884], [1.381976, 4.172934, 3.9739], [1.375646, 4.18047, 11.955828], [1.369316, 4.188006, 19.937756], [4.248572, 4.102014, 3.778304], [4.242242, 4.10955, 11.760232], [4.235912, 4.117086, 19.74216], [5.4516, 5.32607, 5.922817], [5.44527, 5.333606, 13.904745], [2.999205, 2.911048, 5.960717], [2.992875, 2.918584, 13.942645], [2.986545, 2.92612, 21.924573], [-0.0, 0.0, -0.0], [5.56067, 0.007536, 7.981928], [5.55434, 0.015072, 15.963856], [2.77717, 2.791036, 7.981928], [2.77084, 2.798572, 15.963856], [5.563835, 0.003768, 3.990964], [5.557505, 0.011304, 11.972892], [5.551175, 0.01884, 19.95482], [2.780335, 2.787268, 3.990964], [2.774005, 2.794804, 11.972892], [2.767675, 2.80234, 19.95482], [2.813014, 5.540951, 2.04435], [2.806684, 5.548487, 10.026278], [2.800354, 5.556023, 18.008206], [0.071439, 2.733373, 2.106477], [0.065109, 2.740909, 10.088405], [0.058779, 2.748445, 18.070333], [2.747656, 0.033585, 5.937579], [2.741326, 0.041121, 13.919507], [5.489231, 2.841163, 5.875451], [5.482901, 2.848699, 13.857379], [5.476571, 2.856235, 21.839307], [1.107036, 1.682162, 23.602953], [1.107036, 1.682162, 31.91355], [1.107036, 1.682162, 40.224147], [3.890536, 1.142786, 24.452949], [3.890536, 1.142786, 32.763546], [3.890536, 1.142786, 41.074143], [3.907943, 1.122062, 0.424998], [1.64165, 4.465662, 23.602953], [1.64165, 4.465662, 31.91355], [1.64165, 4.465662, 40.224147], [4.42515, 3.926286, 24.452949], [4.42515, 3.926286, 32.763546], [4.42515, 3.926286, 41.074143], [4.442557, 3.905562, 0.424998], [0.488692, 0.151294, 26.1056], [0.488692, 0.151294, 34.416197], [0.488692, 0.151294, 42.726794], [2.259993, 2.934794, 26.1056], [2.259993, 2.934794, 34.416197], [2.259993, 2.934794, 42.726794], [1.107036, 1.682162, 28.608247], [1.107036, 1.682162, 36.918844], [1.107036, 1.682162, 45.229441], [3.890536, 1.142786, 27.758252], [3.890536, 1.142786, 36.068849], [3.890536, 1.142786, 44.379446], [1.64165, 4.465662, 28.608247], [1.64165, 4.465662, 36.918844], [1.641649, 4.465662, 45.229441], [4.42515, 3.926286, 27.758252], [4.42515, 3.926286, 36.068849], [4.42515, 3.926286, 44.379446], [5.043494, 5.457154, 21.950302], [5.043494, 5.457154, 30.260899], [5.043494, 5.457154, 38.571496], [5.043494, 5.457154, 46.882093], [3.272192, 2.673654, 30.260899], [3.272192, 2.673654, 38.571496], [3.272192, 2.673654, 46.882093], [5.549592, 0.020724, 24.027951], [5.549593, 0.020724, 32.338548], [5.549593, 0.020724, 40.649145], [2.766092, 2.804224, 24.027951], [2.766092, 2.804224, 32.338548], [2.766092, 2.804224, 40.649145], [2.7835, 2.7835, 0.0], [5.549593, 0.020724, 28.183249], [5.549592, 0.020724, 36.493846], [5.549592, 0.020724, 44.804443], [2.766092, 2.804224, 28.183249], [2.766092, 2.804224, 36.493846], [2.766092, 2.804224, 44.804443], [2.829278, 5.379256, 26.1056], [2.829278, 5.379256, 34.416197], [2.829278, 5.379256, 42.726794], [5.486406, 2.595756, 26.1056], [5.486407, 2.595756, 34.416197], [5.486406, 2.595756, 42.726794], [2.702906, 0.229192, 21.950302], [2.702906, 0.229192, 30.260899], [2.702906, 0.229192, 38.571496], [2.702906, 0.229192, 46.882093], [0.045779, 3.012692, 30.260899], [0.045779, 3.012692, 38.571496], [0.045779, 3.012692, 46.882093]]}, "structure_after_relaxing_A": {"symbols": ["O", "O", "O", "O", "O", "O", "O", "O", "O", "O", "O", "O", "O", "O", "O", "O", "O", "O", "O", "O", "O", "O", "O", "O", "O", "O", "O", "O", "O", "O", "O", "O", "O", "Hf", "Hf", "Hf", "Ti", "Ti", "Ti", "Ti", "Ti", "Ti", "Ti", "Ti", "Ba", "Ba", "Ba", "Ca", "Ca", "Ca", "Ba", "Ba", "Ca", "Ca", "Ca", "O", "O", "O", "O", "O", "O", "O", "O", "O", "O", "O", "O", "O", "O", "O", "O", "O", "O", "O", "O", "O", "O", "O", "O", "O", "O", "O", "O", "O", "O", "O", "O", "O", "O", "O", "O", "O", "O", "O", "Sc", "Sc", "Sc", "Sc", "Sc", "Sc", "Sc", "Sc", "Sc", "Sc", "Sc", "Sc", "Sc", "La", "La", "La", "La", "La", "La", "La", "La", "La", "La", "La", "La", "La"], "cell": [[5.567, 0.0, 0.0], [0.0, 5.567, 0.0], [-0.017408, 0.020724, 48.959742]], "positions": [[1.193979, 1.595617, 48.484324], [1.202545, 1.660623, 7.711828], [1.181314, 1.670693, 15.70168], [3.954453, 1.272486, 7.969661], [3.954553, 1.291693, 16.000299], [1.680981, 4.408569, -0.4448], [1.599887, 4.309586, 7.994196], [1.57972, 4.308465, 15.965907], [4.351795, 3.921449, 8.252028], [4.32869, 3.935867, 16.233641], [0.152278, 0.28681, 2.053173], [0.10274, 0.256002, 10.041039], [0.149452, 0.229215, 18.047644], [2.456844, 2.706344, 2.090936], [2.555135, 2.671024, 10.00314], [2.478084, 2.695363, 17.999371], [1.259932, 1.544994, 4.268164], [1.305769, 1.480058, 12.185553], [1.270713, 1.47438, 20.317265], [4.123281, 1.427024, 3.964852], [4.172365, 1.409138, 11.989956], [4.063671, 1.225637, 19.946591], [1.365254, 4.2395, 4.005209], [1.375646, 4.18047, 11.955828], [1.590938, 4.286409, 20.2249], [4.238937, 4.143308, 3.784861], [4.242242, 4.10955, 11.760232], [4.400778, 3.932328, 19.645606], [5.423083, 5.362182, 5.931266], [5.44527, 5.333606, 13.904745], [3.011574, 2.92021, 5.991824], [2.992875, 2.918584, 13.942645], [3.230724, 2.808649, 21.881666], [-0.002256, -0.013757, -0.011877], [5.56067, 0.007536, 7.981928], [5.553096, 0.004639, 15.980858], [2.77717, 2.791036, 7.981928], [2.755776, 2.792765, 15.989801], [5.54553, -0.073544, 3.993498], [5.557505, 0.011304, 11.972892], [5.558022, 0.109341, 20.04308], [2.730151, 2.721691, 3.995348], [2.774005, 2.794804, 11.972892], [2.89341, 2.89196, 20.008851], [2.805311, 5.507794, 2.017382], [2.806684, 5.548487, 10.026278], [2.804702, 5.537496, 18.032355], [0.02503, 2.692269, 2.295976], [0.065109, 2.740909, 10.088405], [0.070802, 2.722617, 17.921683], [2.735216, 0.028345, 5.940471], [2.741326, 0.041121, 13.919507], [5.449305, 2.81053, 5.972726], [5.482901, 2.848699, 13.857379], [5.631187, 2.987312, 21.867224], [1.107692, 1.693575, 23.481415], [1.107036, 1.682162, 31.91355], [1.111421, 1.679699, 40.215418], [3.866221, 1.115297, 24.297449], [3.890536, 1.142786, 32.763546], [3.896958, 1.135406, 41.061589], [3.878705, 1.033041, -0.048443], [1.715601, 4.528826, 23.688686], [1.64165, 4.465662, 31.91355], [1.648659, 4.462382, 40.222718], [4.418636, 3.943825, 24.448521], [4.42515, 3.926286, 32.763546], [4.436045, 3.918964, 41.058936], [4.619884, 3.774795, 0.389444], [0.484332, 0.181145, 26.065542], [0.488692, 0.151294, 34.416197], [0.497575, 0.150237, 42.703564], [2.268465, 2.905237, 26.06859], [2.259993, 2.934794, 34.416197], [2.276413, 2.914448, 42.702024], [1.118159, 1.67858, 28.606732], [1.107036, 1.682162, 36.918844], [1.129964, 1.657554, 45.209654], [3.900497, 1.150339, 27.720724], [3.890536, 1.142786, 36.068849], [3.901928, 1.11787, 44.402482], [1.644391, 4.465379, 28.576892], [1.64165, 4.465662, 36.918844], [1.662213, 4.455019, 45.140327], [4.427142, 3.933608, 27.717845], [4.42515, 3.926286, 36.068849], [4.441289, 3.915201, 44.33359], [5.182525, 5.336785, 21.884793], [5.044154, 5.455318, 30.245202], [5.043494, 5.457154, 38.571496], [5.130317, 5.386159, 46.857588], [3.276065, 2.67433, 30.247478], [3.272192, 2.673654, 38.571496], [3.27159, 2.76152, 46.828236], [5.586793, 0.015898, 23.995288], [5.549593, 0.020724, 32.338548], [5.554526, 0.017106, 40.634809], [2.74643, 2.81196, 23.989527], [2.766092, 2.804224, 32.338548], [2.774738, 2.798647, 40.638432], [2.866078, 2.789074, -0.018158], [5.552616, 0.028539, 28.157622], [5.549592, 0.020724, 36.493846], [5.578806, -0.007297, 44.758623], [2.771857, 2.802359, 28.157772], [2.766092, 2.804224, 36.493846], [2.78321, 2.801364, 44.777124], [2.843434, 5.376896, 26.051339], [2.829278, 5.379256, 34.416197], [2.841197, 5.368789, 42.715251], [5.486231, 2.612967, 26.058424], [5.486407, 2.595756, 34.416197], [5.506809, 2.588262, 42.700383], [2.744708, 0.219138, 22.028965], [2.699742, 0.226713, 30.245199], [2.702906, 0.229192, 38.571496], [2.741643, 0.227177, 46.80874], [0.050125, 3.012096, 30.249337], [0.045779, 3.012692, 38.571496], [0.06447, 2.956466, 46.86902]]}}, "run_times": ["r²SCAN relaxation of a strained layer in the DFT code, 4 runs (20 atoms): 34 to 106 s each on 16 vCPUs (AMD EPYC, Intel Xeon).", "r²SCAN bands and permittivity of a strained layer in the DFT code, 2 runs (20 atoms): 102 to 225 s each on 16 vCPUs (Intel Xeon).", "r²SCAN, HSE06, dielectric-dependent hybrid and spin–orbit levels of a strained layer in the DFT code, 2 runs (20 atoms): 160 to 329 s each on 16 vCPUs (AMD EPYC, Intel Xeon).", "r²SCAN relaxation of the superlattice (120 atoms): 332 s on 16 vCPUs (Intel Xeon)."]}